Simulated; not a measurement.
{"formula": "HfTi5N4", "space_group": "C2/m", "property": "optical response and colour of a metal", "method": {"name": "r²SCAN", "program": "dft", "known_error": "In our tests on 21 metals, its reflectance near 633 nm missed the measured one by 4 percentage points in the median, but by 19 to 28 in copper, TiN and AuAl₂, and in an earlier test by 38 in VN."}, "notes": ["The spectrum is that of independent particles, without local fields or spin–orbit coupling. The free electrons' damping isn't calculated, but taken as 0.1 eV. The transitions between bands are smeared by 0.1 eV, and their lifetimes, which would smooth peaks and dips, are left out.", "A reflectance is a flat surface's at normal incidence, and the colour is that of its mirror reflection in daylight. They and ε are means over polarisations. The film is free-standing and has that mean ε, and the sunlight is AM1.5G. The sphere is far smaller than the wavelength, and a value for a range is a mean over photon energy.", "The lowest plasmon is taken as the first energy at which ε₁ rises through zero with an ε₂ under 2, or under 5 if that zero is sharp. The strongest peak of energy loss can lie far higher. Over 8 eV ε₁ often grazes zero, so the plasmon can be many eV wide, and another zero could have counted. Its energy hasn't been tested against measurement."], "structure": {"cell": {"a": 13.018, "b": 3.056, "c": 6.128, "beta": 104.74}, "sites": [["Hf", "2a", 0, 0, 0], ["Ti", "2c", 0, 0, 0.5], ["Ti", "4i", 0.3262, 0, 0.6771], ["Ti", "4i", 0.3338, 0, 0.1506], ["N", "4i", 0.1716, 0, 0.0885], ["N", "4i", 0.4949, 0, 0.7358]], "relaxed_in": "r²SCAN", "starting_structure": "a calculated one from the Alexandria database"}, "values": {"unscreened_plasma_energy_of_free_electrons_eV": 3.24, "least_unscreened_plasma_energy_over_polarisations_eV": 2.58, "polarisation_of_plasmon_and_onset": "in the direction in which the crystal conducts best", "lowest_plasmon_eV": 16.12, "interband_onset_eV": null, "reflectance_percent": {"450 nm": 49, "550 nm": 54, "633 nm": 57, "650 nm": 58}, "permittivity_at_633_nm": {"ε1": -2.6, "ε2": 19}, "interband_ε2": {"0.5 eV": 53, "0.75 eV": 39, "1 eV": 34, "1.25 eV": 31, "1.5 eV": 27, "2 eV": 18, "3 eV": 12, "5 eV": 8.4}, "plasmonic_quality_−ε1/ε2_at_633_nm": 0.14, "colour_CIELAB": {"L*": 78, "a*": 1, "b*": 4, "C*": 4}, "sunlight_absorbed_by_an_opaque_piece_percent": 43, "daylight_through_a_10_nm_film_percent": 26, "width_of_hyperbolic_range_eV": 0.0, "absorption_of_a_small_sphere_in_water_um2_per_um3": {"400 to 700 nm": 18, "700 to 1350 nm": 4.9}, "mean_interband_ε2_from_800_to_2500_nm": 35}, "ground_state": {"method": "r²SCAN", "program": "dft", "energy_above_hull_meV_per_atom": 78, "magnetic_order": "none"}, "notes_on_the_results": {"notes": ["The free electrons' plasma energy is 3.24 eV (3.7 along b, 3.3 along c and 2.6 perpendicular to the bc plane). The plasmon is given for light polarised in the direction in which the crystal conducts best. That polarisation's ε₁ first rises through zero at 3.56 eV, but with an ε₂ of 6.8 that is too damped to count as a plasmon. The lowest zero that is sharp, or has little loss, is the plasmon at 16.12 eV.", "Up to 8 eV, the mean ε₂ of the transitions between bands has a local peak of 8.5 at 4.9 eV. For light polarised in the direction in which the crystal conducts best, the ε₂ of the transitions between bands is already over 1 at 0.3 eV, the lowest energy that is looked at, so no onset is given. A clear window, in which it stays under 1 just above the plasmon, is looked for only where the plasmon lies under 5 eV.", "At 633 nm, by axis, ε is −5.2 + 15i along b, −5.0 + 19i at 8° from c and 2.4 + 24i nearly perpendicular to the bc plane. Depending on the polarisation, the reflectance runs from 55 to 58%, a contrast of 3 points.", "Between 0.5 and 5 eV, a small sphere of it in water absorbs with its most prominent peak at 3.88 eV, where its cross-section for each volume is 52 μm² per μm³ and ε is −1.6 + 6.3i for the polarisation that absorbs most. The sphere's plasmon needs ε₁ near −3.5 and a small ε₂.", "From 0.42 eV to 2.13 eV, ε₁ is negative for one polarisation and positive for another, and that is the widest of several such stretches. But to count as hyperbolic it has to be larger in size than ε₂ in both, and no such range is 0.05 eV wide. Within that stretch it comes nearest at 0.78 eV, where ε is −19 + 41i along b and 14 + 37i nearly perpendicular to the bc plane."]}, "run_times": {"this_property": ["r²SCAN single point with independent-particle optics (10 atoms, 525 k-points, 69 empty bands): 14 min on 16 vCPUs (AMD EPYC)."]}}